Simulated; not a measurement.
{"formula": "C14H12O2Se", "space_group": "C2/c", "property": "electric field gradients and quadrupole couplings", "method": {"name": "r²SCAN+rVV10", "program": "dft", "known_error": "In our tests on 74 crystals, 83 quadrupole couplings of various elements lay typically 10% from the measured ones, and within 25% four times in five, though small ones can be far off."}, "notes": ["The gradients are for atoms at rest. Vzz is the tensor's principal value of largest size. A coupling is the size of eQVzz/h, for the isotope's tabulated quadrupole moment Q (Stone, IAEA, INDC(NDS)-0833, 2021). A site's number counts its element's sites in the structure's order.", "Our tests had no ²H. Where water or a CH₃, NH₃ or NH₄ group turns, a measured coupling is an average, and can be far smaller.", "The remaining notes are on the crystal's structure and ground state.", "In a crystal of molecules, the gap in r²SCAN+rVV10 was typically 35 to 45% narrower than by G₀W₀ in our tests."], "caution": "Some of these results are doubtful; see the notes after them.", "structure": {"cell": {"a": 10.835, "b": 11.367, "c": 9.137, "beta": 93.56}, "sites": [["C", "8f", 0.0144, 0.2078, 0.0287], ["C", "8f", 0.1023, 0.165, 0.5504], ["C", "8f", 0.1262, 0.2083, 0.691], ["C", "8f", 0.1867, 0.0876, 0.494], ["C", "8f", 0.1853, 0.3986, 0.2806], ["C", "8f", 0.2072, 0.444, 0.4215], ["C", "8f", 0.2308, 0.1785, 0.7777], ["H", "8f", 0.0043, 0.2333, 0.3591], ["H", "8f", 0.0832, 0.1361, 0.0367], ["H", "8f", 0.1027, 0.4227, 0.214], ["H", "8f", 0.1415, 0.5045, 0.4655], ["H", "8f", 0.1703, 0.053, 0.3837], ["H", "8f", 0.2472, 0.2137, 0.8871], ["O", "8f", 0.0587, 0.3063, 0.9556], ["Se", "4e", 0, 0.6839, 0.25]], "relaxed_in": "r²SCAN+rVV10", "starting_structure": "a measured one from the Crystallography Open Database"}, "values": {"sites": {"C1": {"Vzz_1e21_V_per_m2": 2.98, "asymmetry": 0.27}, "C2": {"Vzz_1e21_V_per_m2": 2.98, "asymmetry": 0.15}, "C3": {"Vzz_1e21_V_per_m2": -2.58, "asymmetry": 0.23}, "C4": {"Vzz_1e21_V_per_m2": 2.64, "asymmetry": 0.14}, "C5": {"Vzz_1e21_V_per_m2": 2.75, "asymmetry": 0.13}, "C6": {"Vzz_1e21_V_per_m2": 3.41, "asymmetry": 0.07}, "C7": {"Vzz_1e21_V_per_m2": 3.07, "asymmetry": 0.24}, "H1": {"Vzz_1e21_V_per_m2": 2.69, "asymmetry": 0.07, "isotope": "2H", "quadrupole_coupling_size_MHz": 0.186, "highest_NQR_line_MHz": 0.143}, "H2": {"Vzz_1e21_V_per_m2": 2.54, "asymmetry": 0.07, "isotope": "2H", "quadrupole_coupling_size_MHz": 0.176, "highest_NQR_line_MHz": 0.135}, "H3": {"Vzz_1e21_V_per_m2": 2.87, "asymmetry": 0.05, "isotope": "2H", "quadrupole_coupling_size_MHz": 0.198, "highest_NQR_line_MHz": 0.151}, "H4": {"Vzz_1e21_V_per_m2": 2.78, "asymmetry": 0.07, "isotope": "2H", "quadrupole_coupling_size_MHz": 0.192, "highest_NQR_line_MHz": 0.147}, "H5": {"Vzz_1e21_V_per_m2": 2.84, "asymmetry": 0.06, "isotope": "2H", "quadrupole_coupling_size_MHz": 0.196, "highest_NQR_line_MHz": 0.15}, "H6": {"Vzz_1e21_V_per_m2": 2.89, "asymmetry": 0.02, "isotope": "2H", "quadrupole_coupling_size_MHz": 0.2, "highest_NQR_line_MHz": 0.151}, "O": {"Vzz_1e21_V_per_m2": 15.6, "asymmetry": 0.91, "Vzz_axis": "at 20° to its shortest bond (to C)", "isotope": "17O", "quadrupole_coupling_size_MHz": 9.63, "highest_NQR_line_MHz": 2.58}, "Se": {"Vzz_1e21_V_per_m2": -40.3, "asymmetry": 0.98}}}, "ground_state": {"method": "r²SCAN+rVV10", "program": "dft", "energy_above_hull_meV_per_atom": 254, "magnetic_order": "none"}, "notes_on_the_results": {"notes": ["By Löwdin's projections, O's p orbital along the axis of Vzz holds 1.33 electrons, and the two across it 1.77 each on average. These counts move charge from anions to cations, so they compare only between sites with like neighbours, and to about 0.03 electron. In our tests such counts followed large changes of a gradient, but not always those of about 10%.", "Where the asymmetry is near 1, Vzz's sign and axis say little."]}, "run_times": {"this_property": ["r²SCAN+rVV10 single point with electric field gradients (58 atoms, 72 k-points): 22 s on 16 vCPUs (Intel Xeon).", "r²SCAN+rVV10 single point (58 atoms, 72 k-points): 38 s on 16 vCPUs (Intel Xeon).", "Together these used 16 vCPU-minutes."]}}